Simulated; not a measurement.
{"formula": "Pd8P2S", "space_group": "C2/m", "property": "band gap", "method": {"name": "HSE06, without phonons or spin–orbit coupling", "program": "dft", "known_error": "In our tests HSE06 closed several narrow gaps, of up to 0.3 eV, and an optical one of 0.75 eV. A zero can also be false where the real crystal has a lower symmetry."}, "notes": ["The calculation keeps the crystal's symmetry, so it could miss a gap that needs orbitals or charges to order, or atoms to pair."], "values": {"band_gap_eV": 0.0}, "structure": {"cell": {"a": 15.086, "b": 3.966, "c": 5.792, "beta": 110.58}, "sites": [["Pd", "4i", 0.0889, 0, 0.4566], ["Pd", "4i", 0.1817, 0, 0.9714], ["Pd", "4i", 0.2982, 0, 0.6703], ["Pd", "4i", 0.4573, 0, 0.1961], ["P", "4i", 0.3248, 0, 0.3096], ["S", "2a", 0, 0, 0]], "relaxed_in": "r²SCAN", "starting_structure": "a calculated one from the Alexandria database"}, "ground_state": {"method": "r²SCAN", "program": "dft", "energy_above_hull_meV_per_atom": 97, "band_gap_eV": 0.0, "magnetic_order": "none"}, "run_times": {"this_property": ["HSE06 single point with band energies (11 atoms, 135 k-points, bands at 14 k-points): 80 s on 16 vCPUs (Intel Xeon).", "HSE06 single point (11 atoms, 135 k-points): 52 s on 16 vCPUs (Intel Xeon).", "Together these used 35 vCPU-minutes."]}}